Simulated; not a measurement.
{"formula": "Sc2GeTe4", "space_group": "C2/m", "property": "point defect", "of": {"defect": "Zr on Sc's site"}, "method": {"name": "DD-RSH-CAM supercell at one k-point, with the atoms held where r²SCAN+rVV10 left them after a search in PBEsol, and corrected for its size", "program": "VASP 6.6.1, with our DFT code for the band gap and the permittivities, and pydefect 0.10.1 for the correction", "known_error": "Seventeen donors' levels were 0.19 eV from measured ones on average, but the six deeper than 0.1 eV were 0.4 off and the worst 1.7."}, "notes": ["Charges from +1 to −3 were calculated, in a supercell of 56 atoms whose images lie 11.0 Å apart. There, at one mean-value k-point, away from Γ, VASP relaxed 21 defect structures with PBEsol, and then, with r²SCAN+rVV10, the best at each charge that the defect held. A relaxation stops, often at its first step in the second functional, once it is predicted to gain under 4 meV more in the first or 8 meV in the second, and that gain is counted. One that runs out of steps may have up to 50 meV left. The size correction (after Kumagai and Oba) uses a static permittivity of 24 to 72 by axis.", "Where Zr has a partly filled d or f shell, its levels are less sure, since its structures and spins come from semilocal functionals, and a hybrid too can misplace such a shell.", "Only the nearest neighbours are listed, so longer bonds may be left out.", "A shallow level's depth isn't the hybrid's own, since the model takes its mass and permittivity from the study in r²SCAN.", "The remaining notes are on the crystal's structure and ground state.", "With spin–orbit coupling a gap in r²SCAN+rVV10 is usually too narrow, so it needn't be nearer the real one than the gap without."], "caution": "The crystal's structure or ground state is in some doubt; see the notes after the results.", "values": {"host_band_gap_eV": 0.76, "stable_charges": [1, 0], "transition_levels": [{"charges": "+1/0", "above_valence_band_eV": 0.76, "below_conduction_band_eV": 0.0, "kind": "shallow donor"}]}, "structure": {"cell": {"a": 15.418, "b": 4.139, "c": 7.21, "beta": 116.27}, "sites": [["Sc", "4i", 0.2596, 0, 0.2782], ["Ge", "2a", 0, 0, 0], ["Te", "4i", 0.1211, 0, 0.4554], ["Te", "4i", 0.3653, 0, 0.0242]], "relaxed_in": "r²SCAN+rVV10", "starting_structure": "a calculated one from the Alexandria database"}, "ground_state": {"method": "r²SCAN+rVV10", "program": "our DFT code", "energy_above_hull_meV_per_atom": 52, "magnetic_order": "none"}, "notes_on_the_results": {"notes": ["VASP then ran DD-RSH-CAM on four of the defect's structures and on the perfect cell, with the atoms held. Those are the states that were stable in r²SCAN or might become so, with any other spin that lay lowest in PBEsol but that neither of the two could hold, and the hybrid hasn't tested any other charge. The valence-band top is the perfect cell's highest level, moved by r²SCAN's step from its k-point to the true top, and the gap of 0.8 eV is DD-RSH-CAM's by our DFT code. These values leave out spin–orbit coupling, which narrows the ground state's gap by 0.12 eV. DD-RSH-CAM's share of exact exchange falls from 100% at short range to 7% at long range, which is the inverse of the crystal's electronic permittivity, and is half way between at 0.4 Å.", "As the Fermi level rises through the gap, the defect's charge goes from +1 to 0. (+1/0) is shallow: no deeper state of its electron was found, and a hydrogen-like model with a calculated band mass of 0.32 free-electron masses binds it by under 0.01 eV. No negative state was found to be stable in the gap (though the crossing (+1/−1) lies only 0.16 eV inside the conduction band).", "Counting from the valence-band top, the study from r²SCAN+rVV10's energies, in HSE06's gap of 0.8 eV, has (+1/0) at 0.76 eV. That puts (+1/0) 0.04 eV below HSE06's conduction-band bottom.", "At a charge of +1, it has 6 Te at 2.84 to 3.02 Å, where Sc had 6 Te at 2.87 to 3.00 Å.", "The remaining notes are on the crystal's structure and ground state.", "In r²SCAN+rVV10, a gap as narrow as this crystal's is often half the real one, or less."]}, "run_times": {"this_property": ["Our DFT code, r²SCAN DFPT permittivity and Born charges with their ground state (7 atoms, 135 k-points, 525-point k-mesh for the density and further k-points of its own for the field's response): 71 s on 16 vCPUs (AMD EPYC).", "Our DFT code, RPA@r²SCAN dielectric matrix at one q-point with its ground state (7 atoms, 4 k-points, 861 empty bands, 150 eV screening cutoff): 20 s on 16 vCPUs (AMD EPYC).", "Our DFT code, DD-RSH-CAM single point (7 atoms, 80 k-points): 97 s on 16 vCPUs (AMD EPYC).", "Our DFT code, DD-RSH-CAM's screened stand-in single point with band energies (7 atoms, 80 k-points, bands at 5 k-points): 2.9 min on 16 vCPUs (AMD EPYC).", "Our DFT code, r²SCAN single point, 2 runs (7 atoms): 8 s (48 k-points) and 14 s (200 k-points) on 4 vCPUs.", "Our DFT code, r²SCAN single point with band energies, 3 runs (7 atoms, 135 k-points): from 15 s (bands at 205 k-points) to 39 s (bands at 52 k-points) on 4 vCPUs, summing to 74 s.", "Our DFT code, HSE06 single point with band energies (7 atoms, 80 k-points, bands at 5 k-points): 1.9 min on 16 vCPUs (AMD EPYC).", "Our DFT code, r²SCAN single point with band energies (7 atoms, 108 k-points, bands at 4 k-points): 11 s on 4 vCPUs (AMD EPYC).", "Our DFT code, r²SCAN DFPT Γ-point phonons, permittivity and Born charges with their ground state (7 atoms, 135 k-points, 525-point k-mesh for the density and further k-points of its own for the field's response): 1.7 min on 16 vCPUs (Intel Xeon).", "pydefect, finite-size charge corrections, 26 runs: 2 to 3 s each on 4 vCPUs, summing to 57 s.", "Its runs, timed or not, include those on the perfect crystal, and the semilocal search for the defect's structures."]}}